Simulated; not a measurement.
{"material": "amorphous Sn₀.₇Zr₀.₃O₂ on Si", "family": "amorphous insulators on silicon, germanium and other cubic channels", "design": {"channel": "Si", "host": "Sn", "guest": "Zr", "share": 0.3, "nitrogen": 0}, "what": "one periodic stack of amorphous Sn₀.₇Zr₀.₃O₂ and Si(001), with two interfaces", "formula": "Sn28Zr12O96Si88", "method": "A stack is periodic, with two abrupt interfaces on Si(001), and has no native oxide, interlayer, hydrogen or fixed charge. The insulator has just enough extra anions to take the electrons of the faces' cut bonds. The insulator was melted and quenched between the faces by the learned potential PET-MAD, with every mass set to 25 u, under restraints that keep the channel whole, its back bonds free of anions, the anions apart and the film unpolarised. Then r²SCAN relaxed it for up to about eight steps at one k-point, with the channel's inner planes held, and lined up the two sides by the potentials at their atoms. The insulator's edges are medians over 6 cells of the glass alone, which PET-MAD quenched and r²SCAN relaxed. They are from PBE0 with 1/ε∞ of exact exchange, in one snapshot of PET-MAD's zero-point and 300 K vibrations. The channel's edges are HSE06's at r²SCAN's lattice, with the valence edge raised as spin–orbit coupling raises r²SCAN's. The code is our DFT code, but for the channel's lattice and spin–orbit shift and the glass's ε∞, which are VASP's.", "check_against_measurements": {"summary": "This method failed its check, against internal photoemission from one group on 12 channels and photoemission from seven groups on silicon. Between channels, a change in the insulator's conduction edge over the channel's valence edge was 0.68 eV off (root mean square), where 0.5 was allowed and predicting no change gives 0.70. A change of insulator was 0.69 eV off for electrons, against 0.64, and 0.87 for holes, against 0.92. Without silica, both were about twice as far off as predicting no change. Against internal photoemission, the conduction edges of insulators other than silica lay 0.5 eV too low on silicon, on average, and 0.5 eV too high on germanium. Barriers for holes were 0.7 eV too high on average, and Al₂O₃'s and HfO₂'s on silicon 0.9 to 2.3 eV too high. Nine of the alloy channels weren't compared, SiGe among them. The channel's gap, which the barrier for electrons subtracts, is unchecked, as are the density, the permittivity and the bonds.", "properties": {}}, "caveats": ["The potential feels no long-range field, and it sets where the ions near the interface end up, and so the interface's dipole. Melting eight pairs again in r²SCAN moved their mean barriers by up to 0.7 eV, and the standard errors leave that out.", "A stack has a gap if r²SCAN gives it over 0.3 eV at its one k-point. The others are averaged in, and the mean is unsound if they are the majority.", "By our own rule, a cell is partly crystallised if its cations' strongest Bragg peak is over half a perfect crystal's. Glassy ones have 0.15 to 0.4 of it, and some lie between.", "The hybrid's gaps of these glasses can miss those of real films by about 2 eV either way. Silica's is 9.9 eV against a measured 8.9 (Afanas'ev and Stesmans, 2000)."], "this_stack": {"electron_barrier_ev": null, "hole_barrier_ev": null, "r2scan_gap_at_one_k_point_ev": 0.186}, "mean_of_all_stacks": {"electron_barrier_ev": null, "hole_barrier_ev": null, "percent_with_a_gap": 10.0}, "partly_crystallised": false, "strongest_bragg_peak_of_the_cations": 0.28, "mean_atom_of_the_channel_faces": {"bonds_to_insulator_anions": 2.25, "bonds_to_insulator_cations": 0.0, "bonds_along_the_face": 0.0, "share_with_under_four_bonds": 0.0}, "largest_force_left_ev_angstrom": 0.129, "quench_ps": 15.0, "structure_from_learned_potential": {"lattice_angstrom": [[10.88, 0.0, 0.0], [0.0, 10.88, 0.0], [0.0, 0.0, 31.252]], "sites_fractional": [["Si", 0.0054, 0.9963, 0.4239], ["Si", 0.1988, 0.2066, 0.4404], ["Si", 0.0275, 0.521, 0.4354], ["Si", 0.2359, 0.7323, 0.4319], ["Si", 0.5722, 0.9948, 0.4523], ["Si", 0.7481, 0.1998, 0.4433], ["Si", 0.4915, 0.5199, 0.4469], ["Si", 0.8087, 0.7899, 0.4413], ["Si", 0.1221, 0.3642, 0.393], ["Si", 0.3552, 0.1421, 0.3924], ["Si", 0.1349, 0.8709, 0.3865], ["Si", 0.3778, 0.6209, 0.3922], ["Si", 0.6226, 0.4054, 0.3987], ["Si", 0.871, 0.1219, 0.3879], ["Si", 0.641, 0.8697, 0.3959], ["Si", 0.8832, 0.6311, 0.3943], ["Si", 0.9968, 0.2506, 0.3474], ["Si", 0.2557, 0.0042, 0.3471], ["Si", 0.0011, 0.7494, 0.3468], ["Si", 0.2498, 0.495, 0.3494], ["Si", 0.5028, 0.2589, 0.3529], ["Si", 0.7464, 0.9955, 0.3471], ["Si", 0.505, 0.7503, 0.3511], ["Si", 0.7522, 0.5095, 0.3499], ["Si", 0.125, 0.125, 0.3046], ["Si", 0.375, 0.375, 0.3046], ["Si", 0.125, 0.625, 0.3046], ["Si", 0.375, 0.875, 0.3046], ["Si", 0.625, 0.125, 0.3046], ["Si", 0.875, 0.375, 0.3046], ["Si", 0.625, 0.625, 0.3046], ["Si", 0.875, 0.875, 0.3046], ["Si", 0.0, 0.0, 0.2611], ["Si", 0.25, 0.25, 0.2611], ["Si", 0.0, 0.5, 0.2611], ["Si", 0.25, 0.75, 0.2611], ["Si", 0.5, 0.0, 0.2611], ["Si", 0.75, 0.25, 0.2611], ["Si", 0.5, 0.5, 0.2611], ["Si", 0.75, 0.75, 0.2611], ["Si", 0.125, 0.375, 0.2176], ["Si", 0.375, 0.125, 0.2176], ["Si", 0.125, 0.875, 0.2176], ["Si", 0.375, 0.625, 0.2176], ["Si", 0.625, 0.375, 0.2176], ["Si", 0.875, 0.125, 0.2176], ["Si", 0.625, 0.875, 0.2176], ["Si", 0.875, 0.625, 0.2176], ["Si", 0.0, 0.25, 0.1741], ["Si", 0.25, 0.0, 0.1741], ["Si", 0.0, 0.75, 0.1741], ["Si", 0.25, 0.5, 0.1741], ["Si", 0.5, 0.25, 0.1741], ["Si", 0.75, 0.0, 0.1741], ["Si", 0.5, 0.75, 0.1741], ["Si", 0.75, 0.5, 0.1741], ["Si", 0.125, 0.125, 0.1305], ["Si", 0.375, 0.375, 0.1305], ["Si", 0.125, 0.625, 0.1305], ["Si", 0.375, 0.875, 0.1305], ["Si", 0.625, 0.125, 0.1305], ["Si", 0.875, 0.375, 0.1305], ["Si", 0.625, 0.625, 0.1305], ["Si", 0.875, 0.875, 0.1305], ["Si", 0.9997, 0.9975, 0.0865], ["Si", 0.2467, 0.2568, 0.0856], ["Si", 0.9955, 0.5042, 0.0828], ["Si", 0.2523, 0.7478, 0.0868], ["Si", 0.4965, 0.0033, 0.0853], ["Si", 0.7504, 0.2531, 0.0871], ["Si", 0.4991, 0.4965, 0.0874], ["Si", 0.7479, 0.7543, 0.0861], ["Si", 0.1174, 0.3736, 0.0386], ["Si", 0.3765, 0.1366, 0.0425], ["Si", 0.1379, 0.8839, 0.0438], ["Si", 0.3619, 0.6043, 0.044], ["Si", 0.6249, 0.3761, 0.0433], ["Si", 0.8749, 0.1276, 0.0446], ["Si", 0.6114, 0.8654, 0.0413], ["Si", 0.8596, 0.6303, 0.0374], ["Si", 0.0092, 0.2264, 0.9975], ["Si", 0.2345, 0.0375, 0.9981], ["Si", 0.0602, 0.7577, 0.9915], ["Si", 0.2213, 0.5098, 0.9917], ["Si", 0.517, 0.2437, 0.9984], ["Si", 0.7446, 0.0611, 0.9904], ["Si", 0.4934, 0.7201, 0.0041], ["Si", 0.711, 0.5247, 0.9979], ["O", 0.0713, 0.2999, 0.8862], ["O", 0.4207, 0.3301, 0.5863], ["O", 0.3018, 0.3374, 0.861], ["O", 0.2463, 0.4697, 0.9413], ["Zr", 0.7646, 0.3486, 0.5399], ["Sn", 0.1891, 0.181, 0.8598], ["Sn", 0.5786, 0.7439, 0.8463], ["Sn", 0.6475, 0.6807, 0.5265], ["O", 0.3333, 0.2015, 0.779], ["O", 0.8074, 0.336, 0.6903], ["O", 0.9521, 0.6782, 0.7595], ["Sn", 0.9012, 0.194, 0.8977], ["O", 0.4079, 0.0672, 0.6239], ["O", 0.4704, 0.6827, 0.7111], ["O", 0.0501, 0.0681, 0.8862], ["O", 0.1334, 0.6253, 0.4363], ["Zr", 0.9537, 0.7332, 0.6874], ["Sn", 0.9497, 0.3198, 0.7984], ["O", 0.804, 0.4289, 0.7765], ["O", 0.6406, 0.0067, 0.5796], ["O", 0.5814, 0.5919, 0.8145], ["O", 0.3385, 0.5434, 0.6501], ["O", 0.1177, 0.1315, 0.7187], ["O", 0.2424, 0.887, 0.8774], ["O", 0.2713, 0.452, 0.7477], ["Zr", 0.2668, 0.4084, 0.6174], ["O", 0.4159, 0.7767, 0.9652], ["O", 0.4556, 0.3114, 0.9583], ["O", 0.7851, 0.7794, 0.6698], ["O", 0.9144, 0.712, 0.9937], ["Sn", 0.1461, 0.4724, 0.8822], ["O", 0.2228, 0.2636, 0.4868], ["O", 0.0118, 0.9179, 0.7144], ["O", 0.1939, 0.2339, 0.5801], ["O", 0.7893, 0.0742, 0.8618], ["O", 0.5549, 0.0982, 0.8092], ["O", 0.8466, 0.8866, 0.5765], ["O", 0.0991, 0.0947, 0.4481], ["O", 0.2448, 0.5948, 0.8513], ["O", 0.2691, 0.7716, 0.4796], ["O", 0.8175, 0.173, 0.5758], ["O", 0.1777, 0.3434, 0.6709], ["Sn", 0.5287, 0.1627, 0.5826], ["O", 0.7612, 0.3896, 0.6053], ["O", 0.8377, 0.1821, 0.7727], ["O", 0.0289, 0.3812, 0.7398], ["O", 0.7234, 0.8585, 0.8327], ["Zr", 0.7275, 0.93, 0.9002], ["O", 0.6281, 0.1516, 0.982], ["O", 0.6635, 0.965, 0.4922], ["O", 0.3905, 0.1269, 0.539], ["O", 0.5445, 0.6371, 0.4736], ["O", 0.9109, 0.9036, 0.4513], ["Zr", 0.0359, 0.8575, 0.5749], ["O", 0.2183, 0.9429, 0.7918], ["O", 0.0119, 0.5732, 0.907], ["O", 0.9753, 0.2349, 0.6399], ["Sn", 0.6998, 0.5564, 0.6412], ["O", 0.9999, 0.4892, 0.4842], ["O", 0.133, 0.6292, 0.9907], ["O", 0.118, 0.1274, 0.9849], ["O", 0.6383, 0.1361, 0.7261], ["O", 0.5679, 0.3596, 0.8681], ["Sn", 0.0096, 0.0535, 0.6699], ["O", 0.8279, 0.0443, 0.6543], ["O", 0.2343, 0.6834, 0.7643], ["O", 0.7241, 0.344, 0.4327], ["Zr", 0.0131, 0.1915, 0.5719], ["Sn", 0.3089, 0.5995, 0.7088], ["Sn", 0.4571, 0.2651, 0.8276], ["O", 0.0981, 0.0316, 0.6143], ["Sn", 0.3577, 0.3218, 0.5246], ["O", 0.8907, 0.5661, 0.663], ["O", 0.8075, 0.1891, 0.4908], ["O", 0.0302, 0.8059, 0.6359], ["Sn", 0.7824, 0.2254, 0.6388], ["O", 0.0921, 0.8375, 0.9502], ["O", 0.4304, 0.9707, 0.464], ["Zr", 0.0695, 0.5129, 0.5448], ["O", 0.6104, 0.1368, 0.4395], ["O", 0.0778, 0.1767, 0.8055], ["O", 0.7699, 0.5043, 0.9503], ["O", 0.8143, 0.0466, 0.9439], ["O", 0.2289, 0.9083, 0.5552], ["O", 0.7185, 0.5155, 0.5286], ["O", 0.8187, 0.6062, 0.8467], ["O", 0.0588, 0.4606, 0.8194], ["Sn", 0.0654, 0.0147, 0.7685], ["Sn", 0.5, 0.1002, 0.6838], ["O", 0.6064, 0.2572, 0.5363], ["O", 0.78, 0.7467, 0.4897], ["Zr", 0.7298, 0.0304, 0.7936], ["Sn", 0.3935, 0.8527, 0.5162], ["Sn", 0.7089, 0.2957, 0.7426], ["O", 0.9153, 0.9431, 0.7961], ["O", 0.0685, 0.7777, 0.8369], ["Sn", 0.3905, 0.8902, 0.9173], ["O", 0.0443, 0.692, 0.5503], ["Sn", 0.3891, 0.019, 0.7923], ["Sn", 0.4551, 0.4607, 0.9186], ["O", 0.4347, 0.4118, 0.4762], ["O", 0.6886, 0.8946, 0.7535], ["Zr", 0.8457, 0.6336, 0.9123], ["O", 0.9611, 0.3506, 0.5471], ["O", 0.4549, 0.8368, 0.7967], ["O", 0.6028, 0.2005, 0.6404], ["O", 0.4171, 0.7495, 0.8735], ["Sn", 0.5366, 0.8401, 0.7274], ["O", 0.3027, 0.0113, 0.9531], ["O", 0.5793, 0.3496, 0.7852], ["O", 0.5977, 0.6209, 0.9877], ["Sn", 0.6939, 0.4533, 0.8293], ["Sn", 0.712, 0.8861, 0.6247], ["Zr", 0.7899, 0.0247, 0.5343], ["O", 0.55, 0.961, 0.9004], ["Sn", 0.8933, 0.7599, 0.8144], ["Sn", 0.098, 0.5495, 0.7646], ["O", 0.9881, 0.0353, 0.538], ["Sn", 0.2499, 0.2765, 0.7258], ["O", 0.3939, 0.2458, 0.6895], ["O", 0.9284, 0.2664, 0.9559], ["O", 0.6755, 0.7383, 0.9032], ["Zr", 0.0019, 0.4186, 0.671], ["O", 0.8398, 0.3276, 0.8537], ["O", 0.8924, 0.8214, 0.8951], ["O", 0.6878, 0.9238, 0.9988], ["Sn", 0.0645, 0.8846, 0.8912], ["O", 0.6639, 0.716, 0.591], ["O", 0.4162, 0.9854, 0.7283], ["O", 0.1084, 0.5912, 0.6986], ["O", 0.5736, 0.9257, 0.6687], ["O", 0.083, 0.4682, 0.611], ["O", 0.354, 0.1004, 0.8528], ["Sn", 0.268, 0.0642, 0.5846], ["O", 0.2477, 0.4644, 0.5484], ["Zr", 0.2687, 0.7546, 0.8265]]}, "structure_after_r2scan": {"lattice_angstrom": [[10.88, 0.0, 0.0], [0.0, 10.88, 0.0], [0.0, 0.0, 31.252]], "sites_fractional": [["Si", 0.0054, 0.9929, 0.4244], ["Si", 0.2034, 0.1988, 0.4408], ["Si", 0.0289, 0.5138, 0.4367], ["Si", 0.2348, 0.7244, 0.4332], ["Si", 0.5791, 0.9885, 0.4535], ["Si", 0.7548, 0.1912, 0.4433], ["Si", 0.4987, 0.5078, 0.4465], ["Si", 0.8106, 0.7874, 0.4416], ["Si", 0.1261, 0.3608, 0.3933], ["Si", 0.3591, 0.1387, 0.3919], ["Si", 0.1354, 0.8655, 0.3883], ["Si", 0.3794, 0.6157, 0.3942], ["Si", 0.6315, 0.3998, 0.3999], ["Si", 0.8738, 0.1174, 0.387], ["Si", 0.6424, 0.8667, 0.3954], ["Si", 0.8862, 0.6282, 0.3951], ["Si", 0.9981, 0.2497, 0.3474], ["Si", 0.2539, 0.0011, 0.3478], ["Si", 0.0014, 0.7487, 0.3471], ["Si", 0.2508, 0.4946, 0.3496], ["Si", 0.506, 0.2595, 0.3536], ["Si", 0.7461, 0.9941, 0.3468], ["Si", 0.5037, 0.7474, 0.3515], ["Si", 0.7536, 0.5078, 0.3502], ["Si", 0.125, 0.125, 0.3046], ["Si", 0.375, 0.375, 0.3046], ["Si", 0.125, 0.625, 0.3046], ["Si", 0.375, 0.875, 0.3046], ["Si", 0.625, 0.125, 0.3046], ["Si", 0.875, 0.375, 0.3046], ["Si", 0.625, 0.625, 0.3046], ["Si", 0.875, 0.875, 0.3046], ["Si", 0.0, 0.0, 0.2611], ["Si", 0.25, 0.25, 0.2611], ["Si", 0.0, 0.5, 0.2611], ["Si", 0.25, 0.75, 0.2611], ["Si", 0.5, 0.0, 0.2611], ["Si", 0.75, 0.25, 0.2611], ["Si", 0.5, 0.5, 0.2611], ["Si", 0.75, 0.75, 0.2611], ["Si", 0.125, 0.375, 0.2176], ["Si", 0.375, 0.125, 0.2176], ["Si", 0.125, 0.875, 0.2176], ["Si", 0.375, 0.625, 0.2176], ["Si", 0.625, 0.375, 0.2176], ["Si", 0.875, 0.125, 0.2176], ["Si", 0.625, 0.875, 0.2176], ["Si", 0.875, 0.625, 0.2176], ["Si", 0.0, 0.25, 0.1741], ["Si", 0.25, 0.0, 0.1741], ["Si", 0.0, 0.75, 0.1741], ["Si", 0.25, 0.5, 0.1741], ["Si", 0.5, 0.25, 0.1741], ["Si", 0.75, 0.0, 0.1741], ["Si", 0.5, 0.75, 0.1741], ["Si", 0.75, 0.5, 0.1741], ["Si", 0.125, 0.125, 0.1305], ["Si", 0.375, 0.375, 0.1305], ["Si", 0.125, 0.625, 0.1305], ["Si", 0.375, 0.875, 0.1305], ["Si", 0.625, 0.125, 0.1305], ["Si", 0.875, 0.375, 0.1305], ["Si", 0.625, 0.625, 0.1305], ["Si", 0.875, 0.875, 0.1305], ["Si", 0.9992, 0.9988, 0.0867], ["Si", 0.2462, 0.2571, 0.0845], ["Si", 0.9955, 0.5037, 0.0843], ["Si", 0.2527, 0.7472, 0.0871], ["Si", 0.4977, 0.0027, 0.0852], ["Si", 0.7494, 0.2528, 0.0871], ["Si", 0.4961, 0.4984, 0.0874], ["Si", 0.7452, 0.7564, 0.0875], ["Si", 0.1145, 0.3784, 0.0376], ["Si", 0.3744, 0.1311, 0.0419], ["Si", 0.1379, 0.8833, 0.0453], ["Si", 0.3617, 0.6075, 0.0428], ["Si", 0.6183, 0.373, 0.0443], ["Si", 0.8744, 0.1279, 0.0444], ["Si", 0.6116, 0.8653, 0.0411], ["Si", 0.8566, 0.6261, 0.0427], ["Si", 0.0097, 0.2266, 0.9974], ["Si", 0.2318, 0.0319, 0.9977], ["Si", 0.0523, 0.7611, 0.9941], ["Si", 0.2178, 0.5175, 0.9919], ["Si", 0.5153, 0.2383, 0.9993], ["Si", 0.746, 0.0582, 0.9903], ["Si", 0.4945, 0.7217, 0.0026], ["Si", 0.7089, 0.5235, 0.0025], ["O", 0.1015, 0.2881, 0.8866], ["O", 0.4386, 0.3112, 0.5846], ["O", 0.3448, 0.2871, 0.8618], ["O", 0.2419, 0.4641, 0.9426], ["Zr", 0.7841, 0.3331, 0.5373], ["Sn", 0.2054, 0.1554, 0.8621], ["Sn", 0.5828, 0.725, 0.8415], ["Sn", 0.6575, 0.6632, 0.5262], ["O", 0.3432, 0.1722, 0.7793], ["O", 0.8262, 0.3147, 0.6883], ["O", 0.9889, 0.6587, 0.7508], ["Sn", 0.9087, 0.1668, 0.8983], ["O", 0.4285, 0.0466, 0.6234], ["O", 0.4857, 0.6633, 0.7064], ["O", 0.0577, 0.048, 0.8861], ["O", 0.1353, 0.6163, 0.4434], ["Zr", 0.9814, 0.7102, 0.6843], ["Sn", 0.9666, 0.297, 0.7998], ["O", 0.8182, 0.4071, 0.7773], ["O", 0.6618, 0.9884, 0.5785], ["O", 0.5859, 0.5717, 0.8104], ["O", 0.3644, 0.5107, 0.6511], ["O", 0.1327, 0.1111, 0.7182], ["O", 0.2286, 0.8251, 0.8888], ["O", 0.2912, 0.4216, 0.7469], ["Zr", 0.2864, 0.386, 0.6163], ["O", 0.4203, 0.7757, 0.9626], ["O", 0.4506, 0.2975, 0.958], ["O", 0.8118, 0.756, 0.6655], ["O", 0.9139, 0.7034, 0.0004], ["Sn", 0.1298, 0.4706, 0.8863], ["O", 0.2316, 0.2478, 0.4884], ["O", 0.029, 0.8989, 0.7111], ["O", 0.2125, 0.2119, 0.5809], ["O", 0.7978, 0.0565, 0.8601], ["O", 0.5569, 0.0761, 0.8083], ["O", 0.8697, 0.8707, 0.5765], ["O", 0.0982, 0.0925, 0.4485], ["O", 0.2537, 0.565, 0.8541], ["O", 0.2697, 0.7712, 0.4802], ["O", 0.8383, 0.1523, 0.5737], ["O", 0.1981, 0.3146, 0.6692], ["Sn", 0.5476, 0.1428, 0.5813], ["O", 0.782, 0.371, 0.6034], ["O", 0.8544, 0.1643, 0.772], ["O", 0.0449, 0.3587, 0.7389], ["O", 0.6853, 0.8747, 0.8352], ["Zr", 0.7175, 0.9212, 0.8993], ["O", 0.6301, 0.1497, 0.9845], ["O", 0.6725, 0.9577, 0.4928], ["O", 0.4064, 0.1098, 0.5391], ["O", 0.5425, 0.6245, 0.4768], ["O", 0.9092, 0.9042, 0.4538], ["Zr", 0.0587, 0.8351, 0.5736], ["O", 0.2274, 0.9098, 0.7869], ["O", 0.0105, 0.5872, 0.9078], ["O", 0.9938, 0.2142, 0.6385], ["Sn", 0.724, 0.5399, 0.6398], ["O", 0.9966, 0.4718, 0.4847], ["O", 0.1406, 0.644, 0.9849], ["O", 0.1184, 0.1268, 0.9876], ["O", 0.6581, 0.115, 0.726], ["O", 0.5904, 0.3262, 0.8634], ["Sn", 0.0264, 0.0365, 0.669], ["O", 0.8456, 0.0268, 0.6533], ["O", 0.2548, 0.6487, 0.7656], ["O", 0.7307, 0.3372, 0.4348], ["Zr", 0.0331, 0.1701, 0.5697], ["Sn", 0.3302, 0.5722, 0.7091], ["Sn", 0.4807, 0.2411, 0.8208], ["O", 0.1161, 0.0113, 0.6142], ["Sn", 0.3741, 0.3021, 0.5233], ["O", 0.9132, 0.5428, 0.661], ["O", 0.822, 0.1748, 0.4899], ["O", 0.0644, 0.7792, 0.6333], ["Sn", 0.8015, 0.207, 0.6361], ["O", 0.0513, 0.8587, 0.956], ["O", 0.4399, 0.9593, 0.4673], ["Zr", 0.0875, 0.4914, 0.5429], ["O", 0.6153, 0.1317, 0.4421], ["O", 0.097, 0.1555, 0.8059], ["O", 0.776, 0.4956, 0.9573], ["O", 0.8106, 0.0454, 0.9424], ["O", 0.2524, 0.8869, 0.5571], ["O", 0.7303, 0.4994, 0.5281], ["O", 0.7985, 0.5405, 0.8607], ["O", 0.0646, 0.448, 0.8186], ["Sn", 0.0771, 0.9943, 0.768], ["Sn", 0.5222, 0.077, 0.6832], ["O", 0.6255, 0.2421, 0.5367], ["O", 0.785, 0.7406, 0.4902], ["Zr", 0.7439, 0.0077, 0.7928], ["Sn", 0.4075, 0.8314, 0.5149], ["Sn", 0.7315, 0.275, 0.7409], ["O", 0.9237, 0.9284, 0.7922], ["O", 0.0732, 0.7623, 0.835], ["Sn", 0.3859, 0.8915, 0.9149], ["O", 0.0622, 0.6694, 0.5494], ["Sn", 0.3962, 0.9872, 0.7917], ["Sn", 0.4434, 0.4238, 0.9109], ["O", 0.4474, 0.3949, 0.4758], ["O", 0.7037, 0.8706, 0.7522], ["Zr", 0.8289, 0.6213, 0.9138], ["O", 0.9805, 0.3299, 0.5468], ["O", 0.4661, 0.8093, 0.7896], ["O", 0.6224, 0.1803, 0.6392], ["O", 0.4222, 0.7621, 0.8668], ["Sn", 0.5493, 0.8177, 0.7272], ["O", 0.2895, 0.0082, 0.9505], ["O", 0.5896, 0.3327, 0.778], ["O", 0.6017, 0.6227, 0.9884], ["Sn", 0.6974, 0.432, 0.8266], ["Sn", 0.7329, 0.8679, 0.6236], ["Zr", 0.8105, 0.0037, 0.5316], ["O", 0.5481, 0.9677, 0.9099], ["Sn", 0.8995, 0.7316, 0.8053], ["Sn", 0.116, 0.523, 0.7623], ["O", 0.0101, 0.0156, 0.5361], ["Sn", 0.2685, 0.2491, 0.7247], ["O", 0.416, 0.2217, 0.6902], ["O", 0.9408, 0.2606, 0.9524], ["O", 0.6657, 0.7272, 0.9005], ["Zr", 0.0241, 0.3963, 0.6697], ["O", 0.8671, 0.2944, 0.854], ["O", 0.8795, 0.8076, 0.8955], ["O", 0.6932, 0.9197, 0.9993], ["Sn", 0.0531, 0.8583, 0.8934], ["O", 0.6795, 0.7013, 0.5892], ["O", 0.4323, 0.966, 0.7263], ["O", 0.1362, 0.5614, 0.695], ["O", 0.5955, 0.9037, 0.6678], ["O", 0.1032, 0.4465, 0.6097], ["O", 0.3386, 0.0302, 0.8545], ["Sn", 0.2869, 0.0438, 0.5852], ["O", 0.2658, 0.4447, 0.5472], ["Zr", 0.2645, 0.7291, 0.8295]]}, "definitions": "The barrier for holes is the channel's valence edge less the insulator's, and that for electrons is the insulator's conduction edge less the channel's. By our own rule, the glass's valence edge passes over one filled level for every 20 anions, which in oxides usually puts it 0.2 to 0.7 eV under the highest, and with nitrogen can put it further. Its conduction edge passes over up to as many empty levels that are spread over fewer than ten atoms.", "notes_on_the_results": {"why_null": "Most of this design's stacks have no gap, so charge can cross their interfaces and pin the line-up. The mean barriers are left null, as are those of each stack with no gap."}, "run_times": ["r²SCAN and HSE06 on the channel's crystal in our DFT code (8 atoms): 26 s on 16 vCPUs (Intel Xeon).", "melt, quench and vibrations of the glass with PET-MAD, 6 runs (108 atoms): 1,077 to 2,449 s each on 4 vCPUs (AMD EPYC, Intel Xeon).", "r²SCAN relaxation of the glass in our DFT code, 6 runs (108 atoms): 269 to 759 s each on 16 vCPUs (AMD EPYC, Intel Xeon).", "levels of the glass in our DFT code, once with HSE06 and twice with dielectric-dependent PBE0, 6 runs (108 atoms): 345 to 586 s each on 16 vCPUs (AMD EPYC, Intel Xeon).", "melt and quench of the insulator on the channel with PET-MAD, 10 runs (224 atoms): 591 to 1,166 s each on 16 vCPUs (AMD EPYC, Intel Xeon).", "r²SCAN relaxation of the stack in our DFT code, 10 runs (224 atoms): 145 to 538 s each on 16 vCPUs (AMD EPYC, Intel Xeon)."]}